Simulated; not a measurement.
{"formula": "Nb3Mn2Ga3", "space_group": "Immm", "property": "altermagnetism and spin splitting", "method": {"name": "r²SCAN", "program": "dft", "known_error": "Its classing of a given order agreed with a second analysis for all 137 antiferromagnets in our tests, so it is as sure as the calculated order and structure."}, "notes": ["The remaining notes are on the crystal's structure and ground state.", "r²SCAN can give a metal moments that are too large, or that the real one lacks, and can choose the wrong order."], "structure": {"cell": {"a": 3.998, "b": 3.871, "c": 16.321}, "sites": [["Nb", "2a", 0, 0, 0], ["Nb", "4j", 0.5, 0, 0.3715], ["Mn", "4i", 0, 0, 0.2506], ["Ga", "2c", 0.5, 0.5, 0], ["Ga", "4j", 0.5, 0, 0.1341]], "relaxed_in": "r²SCAN", "starting_structure": "a calculated one from the Alexandria database"}, "values": {"is_altermagnet": false, "largest_spin_moment_within_a_sphere_μB": 3.43}, "ground_state": {"method": "r²SCAN", "program": "dft", "energy_above_hull_meV_per_atom": 120, "magnetic_order": "antiferromagnetic"}, "notes_on_the_results": {"notes": ["In the calculated order, spins are parallel out to 8.00 Å, and opposed in all of the Mn–Mn pairs at 8.14 Å and in all at 8.18 Å. The real crystal's pattern can be another.", "It isn't an altermagnet, since a translation takes one spin's atoms to the other's, which makes the two spins' bands the same at every k-point. None of the orders that were searched is one."]}}